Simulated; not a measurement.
{"formula": "Cs3Ca2CdBr9", "space_group": "P-3m1", "property": "spin–orbit splittings at the band edges", "method": {"name": "r²SCAN with spin–orbit coupling", "program": "dft", "known_error": "In our tests on 11 semiconductors with no atom heavier than tellurium, r²SCAN's split-off energies were typically 5% under the measured ones (in Carrier and Wei, arXiv:cond-mat/0403409), while its gaps are usually too narrow, and its spin splittings have had only one test against measurement (Sakano et al., arXiv:1205.3005)."}, "notes": ["The bands, and so the gap, were made self-consistent with spin–orbit coupling, with no atom moved.", "The crystal has an inversion, which with time reversal keeps every level twofold, so no band's spins are split.", "The remaining notes are on the crystal's structure and ground state.", "The gap of a halide in r²SCAN+rVV10 is typically 25 to 35% too narrow, by our tests."], "structure": {"cell": {"a": 7.921, "c": 9.703}, "sites": [["Cs", "1a", 0, 0, 0], ["Cs", "2d", "1/3", "2/3", 0.3347], ["Ca", "2d", "1/3", "2/3", 0.8295], ["Cd", "1b", 0, 0, 0.5], ["Br", "3e", 0.5, 0, 0], ["Br", "6i", 0.1636, 0.8364, 0.663]], "relaxed_in": "r²SCAN+rVV10", "starting_structure": "a calculated one from the Alexandria database"}, "values": {"r²SCAN_gap_without_the_coupling_eV": 3.99, "r²SCAN_gap_with_the_coupling_eV": 3.89, "valence_top_at": "A", "conduction_bottom_at": "Γ", "valence_spin_splitting_meV": 0, "valence_spin_splitting_coefficient_α_eV_Å": 0, "conduction_spin_splitting_meV": 0, "conduction_spin_splitting_coefficient_α_eV_Å": 0}, "ground_state": {"method": "r²SCAN+rVV10", "program": "dft", "energy_above_hull_meV_per_atom": 9, "magnetic_order": "none"}, "notes_on_the_results": {"notes": ["Without the coupling, the valence edge at A has three levels within 1.0 meV. With it, the second pair of levels there lies under 1 meV lower than the first, and the third 165 meV lower. The closest fit to one threefold level has a split-off energy of 165 meV. That doesn't count as a value, since without the coupling another level lies only 203 meV beyond them, and may be among those pairs.", "Without the coupling, the conduction edge isn't a threefold level that lies clear of the other bands, so it gets no split-off energy."]}, "run_times": {"this_property": ["r²SCAN single point, 2 runs (15 atoms): 10 s (18 k-points) and 36 s (100 k-points) on 4 vCPUs (Intel Xeon).", "r²SCAN single point with band energies, 2 runs (15 atoms, 18 k-points): 11 s (bands at 32 k-points) and 12 s (bands at 44 k-points) on 16 vCPUs (Intel Xeon).", "r²SCAN single point with band energies (15 atoms, 18 k-points, bands at 6 k-points): 21 s on 4 vCPUs (Intel Xeon).", "r²SCAN+SOC single point with band energies (15 atoms, 18 k-points, with a search for the band edges over many further k-points): 16 s on 16 vCPUs (Intel Xeon).", "Together these used 15 vCPU-minutes."]}}